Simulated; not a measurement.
{"material": "amorphous SiO₂/largely crystalline HfO₂ with an oxide layer of 75% Pm and 25% W", "family": "dipole layers between amorphous silica and largely crystalline hafnia", "design": {"dopant": "W", "codopant": "Pm", "share": 75}, "added_cations_1e14_per_cm2": {"Pm": 5.44, "W": 1.81}, "method": "Learned potentials made this structure. NEP89 quenched the two films, and PET-MAD relaxed them, and then, with every mass set to 25 u, melted the middle of the stack at 5000 K, held it at 3200 K for 4.5 ps, cooled it to 1400 K in 9 ps and then to 100 K, and relaxed it. r²SCAN in our DFT code at 500 eV (PAW, Γ point, dipole correction) then relaxed it for up to 12 steps, towards 0.12 eV/Å. Atoms tagged 0 stayed where the potentials put them, and those tagged 2 moved as one body. The undoped stacks' and crystalline oxides' values were calculated beforehand in our DFT code, with the same PAW files. A threshold shift is the vacuum step of a blank, which is the same stack with a layer of HfO₂, less this stack's. The learned potential is poor for open 4f shells, so it melted La in place of Pm, and only the DFT relaxation tells the two apart. There Pm is trivalent, with its 4f electrons held in the core, so their levels are left out of the gap.", "check_against_measurements": "This method missed its check: for six elements, differences between mean shifts were 0.32 V off, where 0.25 was allowed and predicting no change gives 0.44. That supports a large change's direction, and not its size. The other quantities are unchecked. No measured shift was compared for Pm. No measured shift was compared for W.", "limits": "There is no silicon channel, gate metal or fixed charge, and the layer was put at the interface by hand. The potentials have no explicit long-range electrostatics. PET-MAD's energies favour large dipoles more than r²SCAN's do, so it probably exaggerates differences between layers. The slab's free faces can set its gap. The melt's height is fixed by an assumed volume for each oxide, which the added thickness mostly repeats.", "note": "This is one small glass. Its step scatters from glass to glass by 0.6 to 1.2 V, depending on the layer, so only the mean of many is a prediction. A state's shares are as our DFT code divides it among the atoms, and another division would give other shares.", "caution": "Some of these results are doubtful; see the notes after them.", "zero_of_the_shifts": "The blank only adds HfO₂ to HfO₂, which should shift nothing, yet its vacuum step lies 0.26 ± 0.05 V from that of the stack with no layer, for an unknown cause. So the zero of these shifts is unsure by about that much, and those from the blank were mostly more negative than the measured ones.", "threshold_shift_of_all_cells_V": {"mean": -0.418, "standard_error": 0.075, "cells": 128, "mean_from_the_stack_with_no_layer": -0.153}, "r2SCAN": {"vacuum_step_hafnia_less_silica_eV": -1.105, "slab_gap_eV": 2.81, "highest_filled_state_shares": {"Si": 0.03, "O": 0.94, "Hf": 0.02, "Pm": 0.01, "W": 0.0}, "lowest_empty_state_shares": {"Si": 0.0, "O": 0.39, "Hf": 0.03, "Pm": 0.03, "W": 0.55}, "threshold_shift_V": -0.421, "largest_force_left_eV_per_angstrom": 0.205, "dopants": {"Pm": {"effective_coordination_number": 5.19, "oxygen_bond_angstrom": 2.354, "share_of_its_oxygens_on_Si": 0.48, "share_of_its_oxygens_on_Hf": 0.52}, "W": {"effective_coordination_number": 5.01, "oxygen_bond_angstrom": 1.866, "share_of_its_oxygens_on_Si": 0.1, "share_of_its_oxygens_on_Hf": 0.5}}, "Si_O_Si_bridges": 39, "oxygens_on_one_Si": 18, "O_O_bonds": 0}, "structure_from_the_learned_potentials": {"cell_angstrom": [10.5, 10.5, 30.0], "elements": "Si Si O O Si O Si O Si Si O O O O O O Si O O Si O O Si O O O O O Si O O O O Si O O Si Si O O Si O Si Si O O Si Si O O O O O O Si O O O O O O O Si O O Si O Si Si O O Si O O O Hf Hf O Hf Hf O Hf Hf O O O O O O Hf O O O O O O O O O Hf Hf O O O Hf Hf O O O Hf O O O O Hf O Hf O O Hf Hf O Hf Hf Hf Hf O O O O O Hf O Hf O O O O O Hf O O O Hf O O Pm O O O O O O O W O O W Pm O Pm O O Pm Pm O Pm", "tags": "10101111000111100010000110110000000110011110001110101001110001100001000111221222111212212211122122212112111212222121112212112121112222112121112211111111111111111111111", "positions_angstrom": [[2.452, 3.765, 13.46], [3.743, 7.962, 6.306], [9.417, 6.773, 10.523], [6.683, 7.696, 8.201], [9.017, 9.652, 12.124], [1.242, 7.811, 9.654], [2.153, 0.204, 16.353], [2.774, 5.696, 9.449], [7.82, 4.75, 7.359], [2.595, 2.684, 7.636], [5.491, 1.182, 6.472], [2.162, 1.677, 17.216], [5.944, 0.038, 13.45], [3.39, 7.625, 15.003], [5.852, 9.927, 10.67], [7.615, 5.301, 8.878], [2.109, 6.927, 8.616], [10.08, 1.79, 8.472], [6.139, 6.561, 10.663], [6.416, 6.373, 9.086], [4.412, 10.348, 8.434], [3.906, 3.559, 7.955], [4.159, 0.345, 6.898], [0.884, 0.035, 15.37], [3.569, 0.22, 15.535], [9.396, 4.462, 7.196], [3.099, 5.197, 13.961], [4.395, 1.536, 10.687], [6.806, 7.455, 6.589], [1.114, 6.364, 7.484], [6.284, 1.548, 8.969], [2.072, 2.208, 9.072], [2.573, 7.153, 5.454], [4.028, 4.717, 9.076], [5.128, 5.672, 8.423], [3.663, 2.959, 12.752], [10.092, 8.013, 9.772], [6.64, 1.864, 7.403], [7.368, 5.939, 6.334], [1.365, 4.197, 12.328], [8.63, 2.551, 17.792], [7.613, 8.69, 12.23], [9.861, 9.991, 15.017], [9.496, 8.738, 6.661], [3.752, 9.564, 6.006], [1.523, 3.654, 6.962], [0.088, 3.458, 11.636], [0.546, 2.361, 9.617], [4.379, 4.188, 10.568], [0.493, 5.216, 5.266], [2.161, 9.522, 17.435], [6.892, 3.44, 7.126], [1.7, 2.944, 14.607], [9.544, 8.254, 8.222], [1.056, 6.641, 5.892], [9.834, 9.29, 10.756], [9.886, 9.32, 13.486], [0.09, 3.898, 10.026], [3.296, 7.754, 7.87], [2.926, 1.389, 6.745], [8.011, 1.134, 7.006], [0.454, 1.88, 11.191], [4.753, 2.874, 11.542], [10.473, 7.84, 5.709], [5.292, 7.533, 5.974], [9.605, 1.288, 6.978], [10.063, 10.273, 6.596], [5.223, 0.555, 9.694], [0.107, 3.94, 6.258], [7.954, 8.522, 6.119], [10.096, 2.412, 5.87], [6.154, 9.481, 12.208], [3.802, 2.607, 19.53], [5.561, 9.263, 21.022], [1.928, 4.009, 22.917], [8.648, 0.508, 24.299], [1.313, 3.489, 16.472], [4.646, 7.514, 22.723], [3.401, 0.51, 24.308], [6.062, 2.259, 23.198], [0.567, 7.489, 18.973], [1.93, 5.944, 19.448], [4.74, 9.304, 14.755], [9.899, 4.012, 22.713], [0.741, 2.512, 20.955], [9.898, 0.511, 22.716], [4.697, 2.263, 24.675], [5.815, 2.236, 21.124], [4.647, 0.514, 22.721], [0.815, 5.76, 23.198], [3.374, 4.171, 16.46], [8.648, 2.3, 21.036], [8.56, 5.772, 20.625], [9.896, 7.511, 22.713], [1.927, 7.512, 22.918], [9.452, 8.83, 16.112], [9.945, 2.262, 24.673], [7.505, 9.261, 24.722], [7.505, 5.756, 24.727], [9.586, 7.597, 20.445], [6.062, 9.26, 23.2], [6.321, 3.747, 14.995], [8.494, 9.34, 20.273], [2.255, 2.26, 24.734], [1.693, 9.281, 19.346], [9.49, 0.566, 20.516], [6.073, 9.006, 16.037], [2.256, 9.261, 24.733], [0.474, 9.188, 21.05], [3.4, 7.51, 24.31], [7.177, 0.51, 22.907], [4.647, 4.017, 22.723], [1.927, 0.51, 22.92], [2.909, 0.295, 20.09], [0.814, 2.26, 23.202], [1.441, 4.053, 18.64], [4.907, 3.986, 20.566], [5.999, 5.733, 21.047], [9.946, 9.256, 24.673], [8.651, 7.506, 24.299], [9.597, 3.951, 20.666], [7.504, 2.258, 24.722], [4.859, 0.586, 20.445], [4.8, 7.406, 20.573], [0.814, 9.259, 23.201], [7.21, 5.777, 19.028], [7.177, 4.01, 22.908], [5.063, 5.999, 15.986], [5.944, 7.364, 18.959], [3.529, 5.468, 20.463], [7.174, 7.508, 22.915], [3.4, 4.01, 24.309], [9.946, 5.757, 24.67], [8.65, 4.007, 24.298], [0.615, 5.693, 20.97], [8.363, 5.861, 14.537], [4.697, 5.761, 24.684], [5.571, 0.501, 18.616], [2.254, 5.761, 24.729], [1.874, 2.039, 19.377], [2.976, 7.871, 19.977], [0.54, 0.516, 19.175], [4.699, 9.262, 24.679], [6.06, 5.758, 23.206], [7.445, 5.676, 16.903], [9.236, 3.732, 12.438], [7.314, 9.486, 17.951], [8.645, 1.139, 18.638], [8.666, 3.913, 18.799], [1.231, 5.511, 15.925], [6.039, 6.054, 13.509], [8.8, 0.665, 15.088], [9.963, 2.893, 16.877], [2.863, 6.576, 17.604], [3.158, 6.018, 15.947], [8.572, 7.311, 18.578], [5.831, 4.257, 18.815], [6.664, 5.444, 15.186], [4.239, 6.371, 12.181], [4.927, 8.48, 12.719], [9.654, 6.687, 16.56], [6.224, 3.13, 12.059], [8.434, 0.622, 12.064], [8.071, 5.823, 11.978], [7.694, 2.011, 13.625], [7.282, 2.458, 16.934], [5.109, 2.536, 17.297]]}, "structure_after_r2SCAN": {"cell_angstrom": [10.5, 10.5, 30.0], "elements": "Si Si O O Si O Si O Si Si O O O O O O Si O O Si O O Si O O O O O Si O O O O Si O O Si Si O O Si O Si Si O O Si Si O O O O O O Si O O O O O O O Si O O Si O Si Si O O Si O O O Hf Hf O Hf Hf O Hf Hf O O O O O O Hf O O O O O O O O O Hf Hf O O O Hf Hf O O O Hf O O O O Hf O Hf O O Hf Hf O Hf Hf Hf Hf O O O O O Hf O Hf O O O O O Hf O O O Hf O O Pm O O O O O O O W O O W Pm O Pm O O Pm Pm O Pm", "tags": "10101111000111100010000110110000000110011110001110101001110001100001000111221222111212212211122122212112111212222121112212112121112222112121112211111111111111111111111", "positions_angstrom": [[2.207, 3.884, 13.217], [3.743, 7.962, 6.306], [9.554, 6.804, 10.483], [6.683, 7.696, 8.201], [9.063, 9.731, 11.956], [1.307, 7.888, 9.612], [2.244, 0.278, 16.056], [2.774, 5.696, 9.447], [7.82, 4.75, 7.359], [2.595, 2.684, 7.636], [5.491, 1.182, 6.472], [2.237, 1.733, 16.923], [6.119, 0.021, 13.375], [3.655, 7.502, 14.735], [5.921, 9.95, 10.588], [7.615, 5.301, 8.878], [2.109, 6.927, 8.616], [10.08, 1.79, 8.472], [6.178, 6.584, 10.659], [6.416, 6.373, 9.086], [4.412, 10.348, 8.434], [3.906, 3.559, 7.955], [4.159, 0.345, 6.898], [0.958, 0.161, 15.098], [3.682, 0.266, 15.282], [9.396, 4.462, 7.196], [3.095, 5.169, 13.735], [4.283, 1.475, 10.602], [6.806, 7.455, 6.589], [1.114, 6.364, 7.484], [6.284, 1.548, 8.969], [2.072, 2.208, 9.072], [2.573, 7.153, 5.454], [4.028, 4.717, 9.076], [5.128, 5.672, 8.423], [3.195, 2.877, 12.459], [10.17, 8.053, 9.724], [6.64, 1.864, 7.403], [7.368, 5.939, 6.334], [1.127, 4.53, 12.19], [8.607, 2.529, 17.528], [7.713, 8.684, 12.082], [9.891, 10.209, 14.819], [9.496, 8.738, 6.661], [3.752, 9.564, 6.006], [1.523, 3.654, 6.962], [-0.062, 3.741, 11.407], [0.542, 2.444, 9.569], [4.4, 4.177, 10.56], [0.493, 5.216, 5.266], [2.257, 9.548, 17.091], [6.892, 3.44, 7.126], [1.406, 3.116, 14.364], [9.544, 8.254, 8.222], [1.056, 6.641, 5.892], [9.941, 9.361, 10.649], [9.917, 9.467, 13.326], [0.118, 4.028, 9.789], [3.296, 7.754, 7.87], [2.926, 1.389, 6.745], [8.011, 1.134, 7.006], [0.326, 2.123, 11.166], [4.504, 2.795, 11.516], [10.473, 7.84, 5.709], [5.292, 7.533, 5.974], [9.605, 1.288, 6.978], [10.063, 10.273, 6.596], [5.215, 0.558, 9.665], [0.107, 3.94, 6.258], [7.954, 8.522, 6.119], [10.096, 2.412, 5.87], [6.265, 9.508, 12.102], [3.923, 2.634, 19.204], [5.692, 9.296, 20.665], [2.092, 4.04, 22.563], [8.811, 0.539, 23.945], [1.265, 3.553, 16.261], [4.81, 7.545, 22.37], [3.565, 0.542, 23.955], [6.226, 2.291, 22.845], [0.705, 7.5, 18.584], [2.064, 5.969, 19.131], [4.88, 9.296, 14.608], [10.062, 4.044, 22.359], [0.92, 2.509, 20.661], [10.061, 0.542, 22.363], [4.861, 2.295, 24.321], [5.959, 2.268, 20.764], [4.81, 0.545, 22.367], [0.978, 5.792, 22.845], [3.4, 4.072, 16.181], [8.845, 2.337, 20.71], [8.747, 5.79, 20.292], [10.06, 7.543, 22.36], [2.091, 7.543, 22.565], [9.458, 9.117, 15.982], [10.109, 2.294, 24.319], [7.669, 9.292, 24.369], [7.668, 5.787, 24.374], [9.734, 7.632, 20.131], [6.226, 9.292, 22.847], [7.114, 3.952, 14.626], [8.599, 9.355, 20.025], [2.418, 2.292, 24.38], [1.824, 9.296, 19.002], [9.604, 0.579, 20.191], [6.2, 8.889, 15.868], [2.419, 9.292, 24.38], [0.614, 9.207, 20.694], [3.563, 7.542, 23.957], [7.34, 0.541, 22.553], [4.811, 4.049, 22.369], [2.09, 0.542, 22.567], [3.029, 0.31, 19.744], [0.978, 2.291, 22.848], [1.43, 4.072, 18.438], [5.043, 4.023, 20.224], [6.158, 5.761, 20.693], [10.11, 9.288, 24.319], [8.814, 7.538, 23.946], [9.802, 3.97, 20.295], [7.667, 2.289, 24.368], [4.983, 0.616, 20.11], [4.932, 7.433, 20.222], [0.977, 9.291, 22.848], [7.365, 5.796, 18.741], [7.341, 4.042, 22.555], [5.246, 5.737, 15.773], [6.098, 7.407, 18.638], [3.667, 5.506, 20.143], [7.337, 7.539, 22.561], [3.563, 4.041, 23.956], [10.109, 5.789, 24.316], [8.814, 4.039, 23.944], [0.776, 5.773, 20.661], [8.554, 6.387, 14.338], [4.86, 5.792, 24.331], [5.661, 0.511, 18.279], [2.417, 5.792, 24.376], [1.991, 2.024, 19.071], [3.099, 7.905, 19.657], [0.639, 0.538, 18.836], [4.862, 9.294, 24.326], [6.223, 5.789, 22.852], [7.766, 5.776, 16.683], [9.017, 3.985, 12.106], [7.408, 9.481, 17.738], [8.664, 1.093, 18.344], [8.669, 3.878, 18.552], [1.315, 5.615, 15.838], [6.159, 6.161, 13.377], [8.888, 0.924, 14.777], [9.972, 2.875, 16.672], [3.159, 6.545, 17.367], [3.341, 5.922, 15.721], [8.702, 7.416, 18.31], [5.917, 4.316, 18.466], [6.976, 5.621, 14.993], [4.359, 6.425, 12.176], [5.022, 8.524, 12.587], [9.837, 6.982, 16.347], [5.865, 2.918, 12.282], [8.361, 0.626, 11.746], [8.122, 6.164, 11.952], [7.746, 2.091, 13.243], [7.247, 2.468, 16.69], [5.132, 2.555, 17.107]]}, "notes_on_the_results": {"known_limit": "Where our DFT code holds a lanthanide's 4f shell in the core, it uses pslibrary's PAW files with an added f projector. That projector was set by agreement with VASP, so a repeat in VASP isn't wholly independent. "}, "run_times": ["melt and quench of 2 cells with the learned potential PET-MAD, 64 runs (167 atoms): 3,200 to 5,192 s each on 4 vCPUs (AMD EPYC, Intel Xeon).", "r²SCAN relaxation in our DFT code, 128 runs (167 atoms): 168 to 844 s each on 16 vCPUs (AMD EPYC, Intel Xeon).", "HSE06 single point in our DFT code, 4 runs (167 atoms): 476 to 1,114 s each on 16 vCPUs (AMD EPYC, Intel Xeon)."]}